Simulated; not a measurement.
{"formula": "SrGeF6", "space_group": "R-3m", "property": "relaxed structure and formation energy", "method": {"name": "r²SCAN", "program": "dft", "known_error": "On oxides and halides in our tests, it missed measured formation enthalpies by 0.07 eV per atom and volumes by 1% on average. Its competing phases and elements may have used any of our builds. Put on one zero, their energies agreed within 0.13 meV per atom in nine of ten, but about one magnetic run in fifty ended in another state."}, "notes": ["A learned potential took the relaxation's first steps, and DFT finished it. No distortion of lower symmetry was looked for, except any that an order of spins or orbitals brings, so the crystal may be unstable against one.", "The hull is built from a list of measured and predicted phases of these elements, in the same method. Most of those were relaxed by a learned potential and then loosely by DFT, which in a few left the potential's cell as it was.", "The formation energy is relative to fcc Sr (ferromagnetic in r²SCAN, unlike the real metal; the moments lower that metal by about 8 meV per Sr atom), diamond Ge and F₂ molecules.", "The gap of a halide in r²SCAN is typically 25 to 35% too narrow, by our tests."], "caution": "Some of these results are doubtful; see the notes after them.", "values": {"formation_energy_eV_per_atom": -3.331, "energy_above_hull_meV_per_atom": 0, "cohesive_energy_eV_per_atom": 4.7, "band_gap_eV": 6.84, "gap_is_direct": true, "least_direct_gap_eV": 6.84, "density_g_per_cm3": 4.59, "volume_Å3_per_atom": 12.41, "magnetic_order": "none", "dimensions_of_bonding": 3, "is_polar": false, "nearest_neighbours_Å": {"Ge–F": 1.8, "Sr–F": 2.67}, "neighbours": {"Sr": "12 F (6 at 2.67 and 6 at 2.73 Å)", "Ge": "6 F at 1.80 Å [GeF₆ octahedron]", "F": "1 Ge at 1.80 Å and 2 Sr at 2.67 and 2.73 Å"}, "shortest_distances_of_other_pairs_Å": {"Sr–Ge": 3.4}, "lowest_mixture_of_other_formulas": [{"formula": "GeF4", "space_group": "Cmce", "share_of_atoms": 0.625, "formation_energy_eV_per_atom": -2.532, "structure_is_from": "our own calculations"}, {"formula": "SrF2", "space_group": "Fm-3m", "share_of_atoms": 0.375, "formation_energy_eV_per_atom": -4.24, "structure_is_from": "the Materials Project"}], "energy_above_that_mixture_meV_per_atom": -158}, "structure": {"cell": {"a": 7.107, "c": 6.81}, "sites": [["Sr", "3a", 0, 0, 0], ["Ge", "3b", 0, 0, 0.5], ["F", "18h", 0.1166, 0.8834, 0.6594]], "relaxed_in": "r²SCAN", "before_relaxation": {"source": "a calculated one from the Open Quantum Materials Database", "space_group": "R-3m", "cell": {"a": 6.947, "c": 6.709}, "sites": [["Sr", "3a", 0, 0, 0], ["Ge", "3b", 0, 0, 0.5], ["F", "18h", 0.1195, 0.8805, 0.6635]]}}, "notes_on_the_results": {"notes": ["Through its 12 F, Sr shares faces with 2 Ge, edges with 6 Sr, and corners with 6 Ge. Through its 6 F, Ge shares faces with 2 Sr, and corners with 6 Sr.", "The GeF₄ in the mixture lies 4 meV per atom below a measured form, which is in space group I-43m (COD 1530188).", "Learned potentials relaxed some other structures of this formula and put them higher, and DFT didn't calculate them, so one may still be lower. The nearest is in space group Fm-3m, and is estimated to lie about 35 meV per atom higher.", "The relaxed crystal is itself among the listed phases, one built by analogy with a form of BaGeF₆.", "No moments survive from a start with parallel spins.", "The band gap is direct, at Γ."]}, "run_times": {"relaxation_and_ground_state": ["The learned potential PET-MAD, first guess at the structure, which DFT may not use (8 atoms): 16 s on 4 vCPUs (AMD EPYC).", "r²SCAN single point, 2 runs (8 atoms): 4 s (100 k-points, spin-polarised) and 6 s (432 k-points) on 4 vCPUs (AMD EPYC).", "r²SCAN relaxation (8 atoms, 100 k-points, 4 steps): 12 s on 4 vCPUs (Intel Xeon).", "r²SCAN single point with band energies, 2 runs (8 atoms, 100 k-points): 3 s (bands at 3 k-points) and 5 s (bands at 82 k-points) on 4 vCPUs (AMD EPYC).", "Together these used 3.1 vCPU-minutes."]}}